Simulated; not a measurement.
{"formula": "Li2SnSe3·7H2O", "space_group": "P-1", "property": "band gap", "method": {"name": "HSE06, without phonons or spin–orbit coupling, but for the values that name the coupling", "program": "dft", "known_error": ""}, "notes": ["HSE06's band edges were sought on its k-mesh, at points where the ground state's bands lie at or near their edges, and where its own levels pointed to a narrower gap. So a place that symmetry doesn't fix is usually taken from those bands, and is only rough.", "The change that spin–orbit coupling makes to the gap is from HSE06 made self-consistent with it.", "Coordinates of k are in the reciprocal axes of the conventional cell."], "structure": {"cell": {"a": 7.186, "b": 9.456, "c": 10.47, "alpha": 77.21, "beta": 70.81, "gamma": 74.39}, "sites": [["Li", "2i", 0.06, 0.2595, 0.1321], ["Li", "2i", 0.3041, 0.9213, 0.7807], ["Sn", "2i", 0.4022, 0.6222, 0.3768], ["O", "2i", 0.0756, 0.3254, 0.94], ["O", "2i", 0.1067, 0.4184, 0.2021], ["O", "2i", 0.1092, 0.1012, 0.7925], ["O", "2i", 0.2053, 0.7601, 0.7502], ["O", "2i", 0.2532, 0.0726, 0.1369], ["O", "2i", 0.3633, 0.8757, 0.9548], ["O", "2i", 0.4464, 0.0962, 0.3618], ["H", "2i", 0.0132, 0.5873, 0.0951], ["H", "2i", 0.018, 0.4437, 0.2907], ["H", "2i", 0.0413, 0.1425, 0.7216], ["H", "2i", 0.0918, 0.1818, 0.8426], ["H", "2i", 0.2074, 0.3545, 0.905], ["H", "2i", 0.2366, 0.4406, 0.1939], ["H", "2i", 0.2267, 0.0103, 0.2268], ["H", "2i", 0.2058, 0.777, 0.6536], ["H", "2i", 0.3015, 0.6662, 0.7652], ["H", "2i", 0.2991, 0.9446, 0.0227], ["H", "2i", 0.3897, 0.0899, 0.1171], ["H", "2i", 0.362, 0.0231, 0.4026], ["H", "2i", 0.388, 0.7773, 0.0087], ["H", "2i", 0.3903, 0.1752, 0.4179], ["Se", "2i", 0.1478, 0.8497, 0.438], ["Se", "2i", 0.2787, 0.3981, 0.5477], ["Se", "2i", 0.4918, 0.446, 0.8572]], "relaxed_in": "r²SCAN+rVV10", "starting_structure": "a measured one from the Crystallography Open Database"}, "values": {"band_gap_eV": 2.99, "gap_type": "indirect", "valence_top_at": "near k = (0.29, 0.31, 0.35)", "conduction_bottom_at": "zone-boundary point k = (0.5, 0, 0.5)", "least_direct_gap_eV": 3.06, "least_direct_gap_at": "Γ", "band_gap_with_spin_orbit_eV": 2.96, "least_direct_gap_with_spin_orbit_eV": 3.03}, "ground_state": {"method": "r²SCAN+rVV10", "program": "dft", "energy_above_hull_meV_per_atom": 0, "band_gap_eV": 2.37, "band_gap_with_spin_orbit_eV": 2.35, "magnetic_order": "none"}, "run_times": {"this_property": ["HSE06 single point with band energies (54 atoms, 18 k-points, bands at 10 k-points): 50 s on 32 vCPUs (AMD EPYC).", "HSE06 single point with band energies (54 atoms, 8 k-points, bands at 3 k-points): 63 s on 16 vCPUs (Intel Xeon).", "HSE06+SOC single point with band energies (54 atoms, 8 k-points, bands at 3 k-points): 2.3 min on 32 vCPUs (AMD EPYC).", "Together these used 1.9 vCPU-hours."]}}